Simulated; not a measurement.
{"formula": "MnPdRhS4", "space_group": "Imma", "property": "band gap", "method": {"name": "HSE06, without phonons or spin–orbit coupling", "program": "dft", "known_error": "In our tests HSE06 left no gap in two magnets that are measured to have one of about 1 eV or more."}, "notes": ["The calculation keeps the crystal's symmetry, so it could miss a gap that needs orbitals or charges to order, or atoms to pair.", "Spin–orbit coupling, which is left out, can open a gap in a partly filled 4d or 5d shell.", "The remaining notes are on the crystal's structure and ground state.", "Without a U, r²SCAN can turn an insulating sulfide or selenide with moments into a metal, as r²SCAN did GaV₄S₈ in our tests, though most such metals had no gap in HSE06 either.", "r²SCAN can give a metal moments that are too large, or that the real one lacks, and can choose the wrong order."], "structure": {"cell": {"a": 6.969, "b": 7.105, "c": 9.853}, "sites": [["Mn", "4c", 0.25, 0.25, 0.25], ["Pd", "4e", 0, 0.25, 0.6252], ["Rh", "4a", 0, 0, 0], ["S", "8h", 0, 0.0223, 0.2412], ["S", "8i", 0.2252, 0.25, 0.0101]], "relaxed_in": "r²SCAN", "starting_structure": "a calculated one from the Alexandria database"}, "values": {"band_gap_eV": 0.0}, "ground_state": {"method": "r²SCAN", "program": "dft", "energy_above_hull_meV_per_atom": 57, "band_gap_eV": 0.0, "magnetic_order": "ferrimagnetic"}, "notes_on_the_results": {"notes": ["It isn't counted as a half-metal in HSE06: the minority spin has a gap of 1.24 eV, but the Fermi level lies at or beyond its lower edge."]}, "run_times": {"this_property": ["HSE06 single point with band energies, 2 runs (14 atoms, 4×4×4 k-mesh, bands at 7 k-points, spin-polarised): 84 to 88 s each on 16 vCPUs (AMD EPYC).", "PBEsol+U single point, 6 runs (14 atoms, 16 k-points, spin-polarised): 7 to 11 s each on 4 vCPUs (AMD EPYC), summing to 59 s.", "PBEsol+U search for the lowest filling of the orbitals (14 atoms, 16 k-points, spin-polarised, light settings): 85 s on 4 vCPUs (AMD EPYC).", "Together these used 55 vCPU-minutes."]}}